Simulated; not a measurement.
{"formula": "CoSb", "space_group": "P6_3/mmc", "property": "phonon-limited electrical resistivity", "method": {"name": "An attempt at harmonic phonons and their coupling to each spin's electrons by linear response in PBEsol, without spin–orbit coupling", "program": "dft", "known_error": "It leaves out magnons and disorder of the spins, and in our tests it gave 0.24 to 0.79 times the measured resistivities of seven magnets that are ordered at 300 K, and Fe's current a polarisation of 21%, against 77% measured in a film (arXiv:2412.20531)."}, "notes": ["It's in PBEsol since we don't run r²SCAN's linear response on magnets.", "The remaining notes are on the crystal's structure and ground state.", "r²SCAN puts the magnetic metals Cr, Fe and Co too low in energy beside many of their compounds, so one that has been made can seem unstable, most of all where that element is among its competing phases.", "r²SCAN can give a metal moments that are too large, or that the real one lacks, and can choose the wrong order."], "caution": "The crystal's structure or ground state is in some doubt; see the notes after the results.", "structure": {"cell": {"a": 3.871, "c": 5.158}, "sites": [["Co", "2a", 0, 0, 0], ["Sb", "2c", "1/3", "2/3", 0.25]], "relaxed_in": "r²SCAN", "starting_structure": "a measured one from the Crystallography Open Database"}, "values": {"resistivity_300K_microohm_cm": null}, "ground_state": {"method": "r²SCAN", "program": "dft", "energy_above_hull_meV_per_atom": 68, "magnetic_order": "antiferromagnetic"}, "notes_on_the_results": {"notes": ["No value is given. PBEsol loses its moments, so the response would be of another state than the ground state's. Either state may be the real one.", "The remaining notes are on the crystal's structure and ground state.", "In its magnetic order, a distortion strains the crystal by up to 0.3%, which is averaged out in the structure that is given."]}, "run_times": {"this_property": ["PBEsol single point, 3 runs (8 atoms): from 10 s (72 k-points, spin-polarised) to 21 s (700 k-points, spin-polarised) on 4 vCPUs (AMD EPYC), summing to 44 s.", "PBEsol relaxation (8 atoms, 280 k-points, 6 steps): 23 s on 4 vCPUs (AMD EPYC).", "Together these used 4.5 vCPU-minutes."]}}